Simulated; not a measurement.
{"formula": "CrMn3Rh12", "space_group": "P4/mmm", "property": "relaxed structure and formation energy", "method": {"name": "r²SCAN", "program": "dft", "known_error": "On magnetic metals in our tests, it missed measured formation enthalpies by 0.08 eV per atom and volumes by 2% on average. Its competing phases and elements may have used any of our builds. Put on one zero, their energies agreed within 0.13 meV per atom in nine of ten, but about one magnetic run in fifty ended in another state."}, "notes": ["A learned potential took the relaxation's first steps, and DFT finished it. No distortion of lower symmetry was looked for, except any that an order of spins or orbitals brings, so the crystal may be unstable against one.", "The hull is built from a list of measured and predicted phases of these elements, in the same method. Most of those were relaxed by a learned potential and then loosely by DFT, which in a few left the potential's cell as it was.", "In our tests the cohesive energies of 22 transition metals missed by 0.4 eV per atom on average, and a compound carries its elements' errors in proportion.", "The states at the Fermi level are averaged over about 0.1 eV.", "A label such as Mn1 counts that element's sites, in the structure's order.", "The formation energy is relative to antiferromagnetic bcc Cr, antiferromagnetic δ-Mn (lower in r²SCAN than its usual form) and fcc Rh.", "Our list of phases has no other structure of this formula, so none was compared.", "r²SCAN puts the magnetic metals Cr, Fe and Co too low in energy beside many of their compounds, so one that has been made can seem unstable, most of all where that element is among its competing phases. In our tests, the formation energies of CoSb, Co₂P, Zr₂Co, HfCo₂, FeGe, FeSi and Cr₃Si lay about 0.1 to 0.2 eV per atom above measured ones, but those of Pt's alloys with Cr or Fe (CrPt₃, FePt, FePt₃ and Fe₃Pt) lay about as far below.", "r²SCAN can give a metal moments that are too large, or that the real one lacks, and can choose the wrong order."], "caution": "Some of these results are doubtful; see the notes after them.", "structure": {"cell": {"a": 3.786, "c": 15.263}, "sites": [["Cr", "1a", 0, 0, 0], ["Mn", "1b", 0, 0, 0.5], ["Mn", "2g", 0, 0, 0.2502], ["Rh", "1c", 0.5, 0.5, 0], ["Rh", "1d", 0.5, 0.5, 0.5], ["Rh", "2h", 0.5, 0.5, 0.2489], ["Rh", "4i", 0, 0.5, 0.1218], ["Rh", "4i", 0, 0.5, 0.3747]], "relaxed_in": "r²SCAN", "before_relaxation": {"source": "a calculated one from the Alexandria database", "space_group": "P4/mmm", "cell": {"a": 3.803, "c": 15.222}, "sites": [["Cr", "1a", 0, 0, 0], ["Mn", "1b", 0, 0, 0.5], ["Mn", "2g", 0, 0, 0.2509], ["Rh", "1c", 0.5, 0.5, 0], ["Rh", "1d", 0.5, 0.5, 0.5], ["Rh", "2h", 0.5, 0.5, 0.2492], ["Rh", "4i", 0, 0.5, 0.1228], ["Rh", "4i", 0, 0.5, 0.3756]]}}, "values": {"formation_energy_eV_per_atom": -0.2, "energy_above_hull_meV_per_atom": 8, "cohesive_energy_eV_per_atom": 5.1, "band_gap_eV": 0.0, "states_at_fermi_level_per_eV_per_atom": 0.97, "unenhanced_sommerfeld_coefficient_mJ_per_K2_per_mol_of_atoms": 2.29, "density_g_per_cm3": 11.02, "volume_Å3_per_atom": 13.67, "magnetic_order": "ferrimagnetic", "kind_of_order_is_decided_in_this_method": false, "net_moment_μB_per_formula_unit": 2.28, "dimensions_of_bonding": 3, "is_polar": false, "nearest_neighbours_Å": {"Cr–Rh": 2.65, "Rh–Rh": 2.65, "Mn–Rh": 2.68}, "neighbours": {"Cr": "12 Rh (8 at 2.65 and 4 at 2.68 Å) [cuboctahedron]", "Mn1 and Mn2": "12 Rh at 2.68 to 2.73 Å [cuboctahedron]", "Rh1": "8 Rh at 2.65 Å and 4 Cr at 2.68 Å [cuboctahedron]", "Rh2, Rh3 and Rh5": "4 Mn at 2.68 to 2.69 Å and 8 Rh at 2.68 to 2.71 Å [cuboctahedron]", "Rh4": "2 Cr at 2.65 Å, 8 Rh (2 at 2.65, 4 at 2.68 and 2 at 2.71 Å) and 2 Mn at 2.73 Å [cuboctahedron]"}, "shortest_distances_of_other_pairs_Å": {"Cr–Cr": 3.79, "Mn–Mn": 3.79, "Cr–Mn": 3.82}, "lowest_mixture_of_other_formulas": [{"formula": "MnRh7", "space_group": "Fm-3m", "share_of_atoms": 0.5, "formation_energy_eV_per_atom": -0.129, "structure_is_by_analogy": true}, {"formula": "CrRh3", "space_group": "Pm-3m", "share_of_atoms": 0.25, "formation_energy_eV_per_atom": -0.155, "structure_is_from": "the Materials Project"}, {"formula": "MnRh", "space_group": "Pm-3m", "share_of_atoms": 0.25, "formation_energy_eV_per_atom": -0.42, "structure_is_from": "the Materials Project"}], "energy_above_that_mixture_meV_per_atom": 8}, "notes_on_the_results": {"notes": ["The magnetic order is undecided, since the lowest states are too close to rank with confidence."]}, "run_times": {"relaxation_and_ground_state": ["The learned potential PET-OMat, first guess at the structure, which DFT may not use (16 atoms): 11 s on 4 vCPUs (AMD EPYC).", "r²SCAN single point (16 atoms, 36 k-points, spin-polarised): 33 s on 4 vCPUs (AMD EPYC).", "r²SCAN single point (16 atoms, 256 k-points, spin-polarised, light settings): 40 s on 16 vCPUs (Intel Xeon).", "r²SCAN relaxation, 2 runs (16 atoms, 196 k-points, spin-polarised, 5 steps): 29 to 34 s each on 16 vCPUs (Intel Xeon).", "r²SCAN single point, 15 runs (spin-polarised): from 8 s (16 atoms, 256 k-points, light settings) to 82 s (32 atoms, 128 k-points, light settings) on 16 vCPUs, summing to 7.0 min.", "r²SCAN single point with band energies (16 atoms, 972 k-points, bands at 111 k-points, spin-polarised): 92 s on 16 vCPUs (Intel Xeon).", "Together these used 2.8 vCPU-hours."]}}